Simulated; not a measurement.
{"formula": "Sr4CrMoO8", "space_group": "C2/m", "property": "band gap and magnetic moments under pressure", "method": {"name": "r²SCAN+U (U = 1 eV on Cr and 2.7 eV on Mo), from cells of slightly less and more volume with the shape and atoms relaxed, at 0 K", "program": "dft", "known_error": "In our tests of r²SCAN on nine mostly stiff crystals without moments, the gap's dE/d ln V was on average 1.0 eV from the measured one and its dE/dP 7 meV per GPa, though a soft crystal's error per GPa can be many times that, and those tests say nothing of a magnet's slopes."}, "notes": ["The remaining notes are on the crystal's structure and ground state.", "The gap in r²SCAN+U may be too narrow, but a U on Mo or W can also open a gap in a crystal that is really a metal.", "r²SCAN+U can choose the wrong magnetic order, or give one to a crystal that really has none."], "caution": "Some of these results are doubtful; see the notes after them.", "structure": {"cell": {"a": 5.483, "b": 12.734, "c": 5.48, "beta": 91.37}, "sites": [["Sr", "4g", 0, 0.3512, 0], ["Sr", "4h", 0, 0.1462, 0.5], ["Cr", "2a", 0, 0, 0], ["Mo", "2d", 0, 0.5, 0.5], ["O", "4g", 0, 0.1596, 0], ["O", "4h", 0, 0.3394, 0.5], ["O", "4i", 0.247, 0, 0.7503], ["O", "4i", 0.255, 0, 0.2534]], "relaxed_in": "r²SCAN+U (U = 1 eV on Cr and 2.7 eV on Mo)", "starting_structure": "a guess, made by putting other elements into another crystal's structure, and relaxing or resizing it with learned potentials"}, "values": {"gap_slope_with_pressure_meV_per_GPa": -3.0, "gap_slope_with_log_volume_eV": 0.42, "least_direct_gap_slope_with_log_volume_eV": null, "log_moment_slope_with_log_volume": 0.26, "hydrostatic_bulk_modulus_GPa": 138}, "ground_state": {"method": "r²SCAN+U", "program": "dft", "energy_above_hull_meV_per_atom": 0, "band_gap_eV": 1.33, "magnetic_order": "antiferromagnetic"}, "notes_on_the_results": {"notes": ["With 2% less and more volume (steps of 0.02 in ln V), and the shape and atoms relaxed, in the same magnetic order, the pressure changes by +2.89 and −2.63 GPa, which is a bulk modulus of 138 GPa. Each 1% of volume changes a by 0.32%, b by 0.35% and c by 0.33%, and the angles too.", "The r²SCAN+U gap changes by −9 meV when squeezed and by +8 meV when stretched, so dE/d ln V is 0.42 eV and dE/dP is −3.0 meV per GPa.", "The least direct gap changes by 0 meV when squeezed and by −17 meV when stretched. Those make no single slope. The squeezed side alone gives a dE/d ln V of 0.02 eV and the stretched side −0.83, and neither counts as a result.", "The integral of the spin density's size, which is 0.30 μB per atom, changes by −0.54% when squeezed and by +0.52% when stretched, so d ln m/d ln V is 0.26.", "A slope of under 1 eV in the volume is within the method's error, so even its sign is unsure."]}, "run_times": {"this_property": ["r²SCAN+U relaxation in a fixed cell, 9 runs (28 atoms, 120 k-points, spin-polarised): from 65 s (2 steps) to 1.7 min (5 steps) on 16 vCPUs (AMD EPYC), summing to 13 min.", "r²SCAN+U single point with band energies, 3 runs (28 atoms, 120 k-points, spin-polarised): from 54 s (bands at 78 k-points) to 65 s (bands at 75 k-points) on 16 vCPUs (AMD EPYC), summing to 3.0 min.", "Together these used 4.2 vCPU-hours."]}}